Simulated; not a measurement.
{"conductor": "Al (fcc)", "grain_boundary": "asymmetric 44.4° boundary (1 -11 5)/(-1 -1 1) (Σ21)", "series": ["Asymmetric high-angle grain boundaries in Al (fcc)", "The asymmetric 44.4° boundary (1 -11 5)/(-1 -1 1) (Σ21) in cubic conductors"], "method_of_the_energies": "Plane-wave PAW DFT in our DFT code, at 0 K, without vibrations or spin–orbit coupling. The periodic cell has 186 atoms, and two boundaries about 16 Å apart, which an inversion makes alike. r²SCAN relaxed its atoms (to 0.015 eV/Å, on a coarser mesh, and without the program's test for saddles) and its third vector. The energies are single points on a mesh of 252 k-points in the whole zone, in 3 layers along the normal, with a Gaussian smearing of 0.15 eV extrapolated to none, and with the search for lower electronic states on. Those in PBEsol and RPBE are on r²SCAN's structures, scaled evenly to each method's own bulk volume. The plane waves fade out smoothly around 450 eV in r²SCAN, 450 eV in PBEsol and 450 eV in RPBE. The boundary's energy is the excess over the perfect crystal, on the same k-points in the plane, so that much of their error cancels.", "method_of_the_resistance": "Landauer transmission at zero bias between two semi-infinite perfect crystals, from plane-wave PAW DFT in our DFT code, in r²SCAN, PBEsol and LAK (the meta-GGA of Lebeda, Aschebrock and Kümmel), all on one structure. The junction's potential comes from a slab of 284 atoms, with about 15 Å or more of each crystal, k-points that span 38 Å or more, a Gaussian smearing of 0.1 eV and no search for lower electronic states. Each crystal's potential comes from a bulk run of its own. The plane waves fade out smoothly around 300 eV in r²SCAN, 300 eV in PBEsol and 570 eV in LAK. The conductance per area, G, is averaged over the electrons' energies at 300 K, with the atoms at rest, and is summed over 52 inequivalent k-points in r²SCAN, on a fixed mesh of 10×10. With G₁ and G₂ the perfect crystals' ballistic conductances, the specific resistance is 1/G − (1/G₁ + 1/G₂)/2, a formula that takes the arriving electrons' directions to be randomised. 1 fΩ m² is 10⁻¹⁵ Ω m². The junction is one boundary of the periodic cell, cut midway to the next on each side, and not relaxed again. The program's second, refined self-consistent run was left out.", "structure_found_by": "Learned potentials only proposed the structures. 2 independent searches, and one more from their best, made 3,317 trials on the learned NEP89 and PET-MAD-XS, many with annealing, that varied the grains' slide and the boundary's number of atoms. The learned PET-MAD ranked the best. r²SCAN relaxed 5 candidates, and this is the lowest that ended soundly, as the relaxation's mesh ranked them. No larger repeat was tried, and the search kept the boundary to a layer about 10 Å thick.", "tests": "These tests began from our usual meshes, which have a single layer of k-points along the normal. We tested one randomly drawn high-angle boundary in each of nine conductors, in r²SCAN. Grains about 1.7 times as thick changed the energy by at most 3%. Outside MoSi2, they changed the resistance by 4% in Cu and by under 2% in the rest. In six, 18 Å of each crystal in place of 11, and a finer sum over k-points, each changed the resistance by under 1%. MoSi2's changed by 7% with a longer slab and by 2% with a finer sum. Searches twice as long, from other seeds, changed the energy by at most 1.9% for eight boundaries in elemental metals and eight in compounds, but two of their resistances by 5 and 9%. For one boundary each in CoAl, RhAl, IrAl, NiSi and NiSi2, 22 Å of each crystal in place of 15 changed the resistance by at most 0.4%, though a crystal's potential had strayed by up to 0.5 eV. On 15 ordered grain boundaries in 11 conductors, 25 Å of each crystal in the slab changed the resistance by at most 0.5%. As a second code, SIESTA with TBtrans repeated 21 of our smaller general boundaries and faults in PBEsol, on the same structures and by the same formula. Of those, 9 had guests, and all were drawn at random. Our DFT code's whole resistance differed from SIESTA's by a median 0.9%, and by at most 19%.", "lab_check": "This method missed its lab check. As a share of what measured polycrystals show for each boundary crossed, which is itself uncertain by up to twofold, the median resistance of three to five clean general boundaries was about 110% in Al, 30% in Cu and 30% in Ni. Against less certain measurements it was about 110% in Ag, 50% in Au and 90% in Mo. In Zn the search gave too few boundaries to compare. Earlier studies by this method missed too, as real boundaries in bulk metals resisted more than the calculated ones. These energies haven't been compared with measurements.", "geometry": {"chosen": "At random, from the boundaries with unlike planes on the two sides that fit a small periodic cell, are turned by over 15° and lie over 10° from a symmetric one, leaving out those near Σ3 to Σ11. It stands for a general boundary, but isn't a draw from a real film's.", "lower grain": {"plane": "(1 -11 5)", "along_x": "[-1 -1 -2]"}, "upper grain": {"plane": "(-1 -1 1)", "along_x": "[-1 -1 -2]"}, "disorientation_deg": 44.4, "that_smallest_equivalent_rotation's_axis_from_the_boundary's_normal_deg": 90, "sigma": 21, "largest_strain_of_either_grain_in_the_plane_percent": 0.0, "r²SCAN_lattice_constants_A": [3.995, 3.995, 3.995]}, "energy_J_m2": {"r²SCAN": 0.63, "PBEsol": 0.54, "RPBE": 0.47}, "resistance": {"r²SCAN": {"specific_resistance_fOhm_m2": 0.343, "conductance_per_fOhm_m2": 0.9477, "perfect_crystal's_ballistic_conductance_per_fOhm_m2": {"lower grain": 1.41, "upper grain": 1.4}, "percent_of_channels_reflected": {"lower grain": 32.9, "upper grain": 32.1}, "percent_that_must_reflect_for_want_of_a_channel_at_the_same_wavevector_of_this_cell": {"lower grain": 6.0, "upper grain": 4.0}, "change_in_the_resistance_on_every_other_k_point_percent": -1.1}, "PBEsol": {"specific_resistance_fOhm_m2": 0.306, "conductance_per_fOhm_m2": 1.023, "perfect_crystal's_ballistic_conductance_per_fOhm_m2": {"lower grain": 1.5, "upper grain": 1.47}, "percent_of_channels_reflected": {"lower grain": 31.9, "upper grain": 30.6}, "percent_that_must_reflect_for_want_of_a_channel_at_the_same_wavevector_of_this_cell": {"lower grain": 5.0, "upper grain": 3.0}, "change_in_the_resistance_on_every_other_k_point_percent": -2.9}, "LAK": {"specific_resistance_fOhm_m2": 0.352, "conductance_per_fOhm_m2": 0.9276, "perfect_crystal's_ballistic_conductance_per_fOhm_m2": {"lower grain": 1.39, "upper grain": 1.37}, "percent_of_channels_reflected": {"lower grain": 33.0, "upper grain": 32.2}, "percent_that_must_reflect_for_want_of_a_channel_at_the_same_wavevector_of_this_cell": {"lower grain": 6.0, "upper grain": 4.0}, "change_in_the_resistance_on_every_other_k_point_percent": 0.1}}, "its_range_across_methods_as_percent_of_their_mean": 13.8, "resistivity_that_one_such_boundary_across_a_line_every_10_nm_would_add_uOhm_cm": {"r²SCAN": 3.43, "PBEsol": 3.06, "LAK": 3.52}, "resistance_over_that_of_a_wall_that_scatters_every_electron_at_random": {"r²SCAN": 0.48, "PBEsol": 0.45, "LAK": 0.48}, "copper_by_the_same_methods": {"of": "the same boundary", "specific_resistance_fOhm_m2": {"r²SCAN": 0.205, "PBEsol": 0.205, "LAK": 0.212}, "this_one's_over_that": {"r²SCAN": 1.7, "PBEsol": 1.5, "LAK": 1.7}}, "another_form_of_this_boundary": {"about": "In r²SCAN, the next form, as the relaxation's mesh ranked them.", "energy_J_m2": 0.64, "specific_resistance_fOhm_m2": 0.353}, "the_boundary": {"about": "In r²SCAN, against the perfect crystal with as many atoms. An atom is disturbed if its dozen or so nearest neighbours lie, as a root mean square, over 0.28 Å from their places on either side.", "repeat's_area_A2": 96.7, "excess_volume_A3_per_A2": 0.38, "disturbed_atoms_per_nm2": 31.0, "thickness_of_their_layer_A": 4.1, "change_in_pairs_within_3.41_A_per_nm2": {"Al–Al": -12.4}, "shortest_distances_A": {"Al–Al": {"here": 2.62, "in_the_bulk": 2.82}}, "roomiest_hole's_distance_to_its_atoms_A": {"here": 2.22, "in_the_bulk": 2.0}}, "structure": {"repeat_in_the_plane_A": [[9.7849, 0.0, 0.0], [2.4462, 9.8863, 0.0]], "lower_crystal": {"fills_the_heights_below_A": -0.165, "vectors_A": [[-4.8924, 0.0, 0.0], [2.4462, -9.8863, 0.0], [-1.6308, 3.6317, 0.3295]], "atoms_A": [["Al", 1.223, 4.943, 0.0]]}, "atoms_between_A": [["Al", 1.223, 4.943, 0.0], ["Al", 6.116, 4.943, 0.0], ["Al", 9.379, 8.575, 0.326], ["Al", 4.487, 8.575, 0.326], ["Al", 10.188, 2.319, 0.662], ["Al", 5.295, 2.319, 0.662], ["Al", 3.668, 5.953, 0.987], ["Al", 8.56, 5.953, 0.987], ["Al", 11.821, 9.587, 1.319], ["Al", 6.929, 9.587, 1.319], ["Al", 7.742, 3.32, 1.658], ["Al", 2.849, 3.32, 1.658], ["Al", 11.006, 6.963, 1.98], ["Al", 6.113, 6.963, 1.981], ["Al", 6.921, 0.702, 2.318], ["Al", 2.028, 0.702, 2.318], ["Al", 5.295, 4.336, 2.636], ["Al", 10.188, 4.336, 2.636], ["Al", 8.561, 7.978, 2.957], ["Al", 3.668, 7.978, 2.957], ["Al", 4.476, 1.704, 3.308], ["Al", 9.368, 1.704, 3.308], ["Al", 7.741, 5.336, 3.613], ["Al", 2.849, 5.336, 3.613], ["Al", 6.104, 8.985, 3.962], ["Al", 10.998, 8.985, 3.962], ["Al", 6.917, 2.698, 4.305], ["Al", 2.025, 2.699, 4.305], ["Al", 5.297, 6.367, 4.632], ["Al", 10.19, 6.367, 4.632], ["Al", 1.211, 0.143, 4.993], ["Al", 6.104, 0.143, 4.993], ["Al", 9.386, 3.727, 5.251], ["Al", 4.493, 3.727, 5.25], ["Al", 7.777, 7.365, 5.537], ["Al", 2.885, 7.365, 5.537], ["Al", 3.673, 1.106, 5.968], ["Al", 8.565, 1.107, 5.969], ["Al", 1.991, 4.673, 6.22], ["Al", 6.884, 4.673, 6.22], ["Al", 10.136, 8.456, 6.629], ["Al", 5.244, 8.457, 6.631], ["Al", 6.113, 2.064, 7.247], ["Al", 1.219, 2.064, 7.248], ["Al", 9.323, 5.722, 7.325], ["Al", 4.43, 5.72, 7.326], ["Al", 7.714, 9.314, 7.608], ["Al", 2.822, 9.314, 7.609], ["Al", 3.644, 3.162, 7.762], ["Al", 8.537, 3.164, 7.763], ["Al", 1.942, 6.724, 7.935], ["Al", 6.834, 6.723, 7.935], ["Al", 10.113, 9.3, 9.447], ["Al", 5.22, 9.299, 9.454], ["Al", 5.258, 3.699, 9.845], ["Al", 10.151, 3.699, 9.846], ["Al", 5.154, 0.903, 9.853], ["Al", 0.261, 0.904, 9.853], ["Al", 7.701, 5.039, 9.883], ["Al", 2.808, 5.039, 9.883], ["Al", 7.577, 2.17, 9.985], ["Al", 2.684, 2.171, 9.985], ["Al", 10.081, 6.512, 10.004], ["Al", 5.188, 6.512, 10.004], ["Al", 7.701, 7.976, 10.063], ["Al", 2.807, 7.976, 10.063], ["Al", 6.799, 0.78, 12.204], ["Al", 1.907, 0.78, 12.204], ["Al", 4.379, 2.25, 12.208], ["Al", 9.271, 2.25, 12.208], ["Al", 6.784, 9.331, 12.216], ["Al", 11.676, 9.331, 12.217], ["Al", 4.378, 5.053, 12.231], ["Al", 9.27, 5.053, 12.231], ["Al", 6.821, 3.649, 12.237], ["Al", 1.928, 3.649, 12.238], ["Al", 1.945, 6.469, 12.257], ["Al", 6.837, 6.47, 12.256], ["Al", 4.401, 7.903, 12.276], ["Al", 9.294, 7.903, 12.277], ["Al", 1.107, 2.234, 14.527], ["Al", 6.0, 2.234, 14.527], ["Al", 8.45, 3.65, 14.536], ["Al", 3.558, 3.65, 14.536], ["Al", 3.552, 0.832, 14.536], ["Al", 8.445, 0.832, 14.536], ["Al", 3.55, 9.307, 14.547], ["Al", 8.442, 9.307, 14.547], ["Al", 10.897, 5.064, 14.548], ["Al", 6.005, 5.065, 14.548], ["Al", 3.566, 6.477, 14.549], ["Al", 8.458, 6.478, 14.55], ["Al", 6.014, 7.892, 14.561], ["Al", 10.906, 7.892, 14.562]], "upper_crystal": {"fills_the_heights_above_A": 15.7, "vectors_A": [[-2.4462, -1.4123, 0.0], [2.4462, -1.4123, 0.0], [1.6308, 0.0, 2.3063]], "atoms_A": [["Al", 10.895, 7.888, 14.547]]}}, "run_times": ["r²SCAN relaxation of the bulk, in our DFT code (1 atoms): 5 s on 16 vCPUs (AMD EPYC).", "search for the boundary's low forms, on the learned potentials NEP89, PET-MAD-XS and PET-MAD, 3 runs: 1,902 to 1,954 s each on 32 vCPUs (AMD EPYC, Intel Xeon).", "r²SCAN relaxation of a form of the boundary, in our DFT code, 4 runs (192 to 196 atoms): 18 to 30 s each on one H100.", "r²SCAN single points of the grains' perfect crystals, in our DFT code (1 atoms): 11 s on 16 vCPUs (AMD EPYC).", "r²SCAN relaxation of a form of the boundary, in our DFT code (186 atoms): 393 s on 16 vCPUs (Intel Xeon).", "r²SCAN single point of the bicrystal, in our DFT code, 2 runs (186 to 196 atoms): 54 to 63 s each on one H100.", "r²SCAN single points of the grains' perfect crystals, in our DFT code (1 atoms): 15 s on one H100.", "PBEsol relaxation of the bulk, in our DFT code (1 atoms): 5 s on 16 vCPUs (AMD EPYC).", "PBEsol single point of the bicrystal, in our DFT code (186 atoms): 43 s on one H100.", "PBEsol single points of the grains' perfect crystals, in our DFT code (1 atoms): 12 s on one H100.", "RPBE relaxation of the bulk, in our DFT code (1 atoms): 6 s on 16 vCPUs (AMD EPYC).", "RPBE single point of the bicrystal, in our DFT code (186 atoms): 49 s on one H100.", "RPBE single points of the grains' perfect crystals, in our DFT code (1 atoms): 17 s on one H100.", "r²SCAN transmission in our DFT code, 2 runs (284 to 288 atoms): 51 to 57 s each on one H100.", "PBEsol transmission in our DFT code (284 atoms): 47 s on one H100.", "LAK transmission in our DFT code (284 atoms): 126 s on one H100."]}